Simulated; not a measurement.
{"formula": "YNi4Ge", "space_group": "Cmmm", "property": "orbital make-up of the electronic states", "method": {"name": "r²SCAN, with Löwdin's projections of the states", "program": "our DFT code", "known_error": "In our tests on 61 crystals, our DFT code and VASP agreed within 0.05 eV on a centre and 1 point on a share nine times in ten, but another choice of orbitals often changes a share by 10 to 60% of itself, and typically moves a centre by 0.1 eV, or by 0.3 for an early metal's d and 0.7 for a metal's p."}, "notes": ["Our DFT code projects the states on free atoms' orbitals, made orthogonal by Löwdin's method, and our own script averages over energy, so counts and shares are approximate.", "A shell's centre is the mean energy of the middle 80% of its filled states, over all its element's atoms, and its marks are the means around their 10% and 90% points. Its count includes its share of the bonds, so a formally empty shell has one too.", "Energies are from the Fermi level, and states are counted down to −12 eV, or −17 for Y 4d, Ge 4s and Ge 4p. A shell may have gaps between its marks, so its centre is a mean and needn't be a level. Weight in a distant band can pull a mark far out, and the centre too.", "Densities of states are of both spins, and are converged to about 5%, except beside narrow peaks and in dips. Those at the Fermi level are averaged over about 0.1 eV, so beside a steep edge they take in its tail.", "The rest of the states lies in shells that aren't named, such as most elements' outer s, or in no orbital, as between the atoms. Most metals' empty p shells aren't projected on, so their neighbours' counts and shares take in part of that weight.", "The d shell of Y is wide enough to take in part of the neighbours' states, so its weight in the filled states and at the Fermi level can be too high."], "structure": {"cell": {"a": 5.004, "b": 8.291, "c": 3.969}, "sites": [["Y", "2a", 0, 0, 0], ["Ni", "4f", 0.25, 0.25, 0.5], ["Ni", "4i", 0, 0.3345, 0], ["Ge", "2c", 0.5, 0, 0.5]], "relaxed_in": "r²SCAN", "starting_structure": "a calculated one from the Open Quantum Materials Database"}, "values": {"filled_shells": {"Y 4d": {"electrons_per_atom": 2.2, "centre_eV": -2.85, "lower_mark_eV": -6.5, "upper_mark_eV": -0.6}, "Ni 3d": {"electrons_per_atom": 8.9, "centre_eV": -1.96, "lower_mark_eV": -3.5, "upper_mark_eV": -0.8}, "Ge 4s": {"electrons_per_atom": 1.4, "centre_eV": -9.94, "lower_mark_eV": -10.9, "upper_mark_eV": -4.5}, "Ge 4p": {"electrons_per_atom": 3.2, "centre_eV": -4.34, "lower_mark_eV": -6.3, "upper_mark_eV": -1.4}}, "states_at_the_fermi_level_per_eV_per_atom": 0.65, "mean_states_per_eV_per_atom_in_ranges_from_the_fermi_level": {"−1.5 to 0 eV": 1.7, "−0.3 to 0 eV": 0.63, "0 to 0.3 eV": 0.6, "0 to 1.5 eV": 0.54}, "shares_at_the_fermi_level_percent": {"Ni 3d": 64, "Y 4d": 12, "Ge 4p": 10, "Ge 4s": 1, "the rest": 14}, "states_at_the_fermi_level_per_eV_per_atom_of_its_element": {"Y 4d": 0.46, "Ni 3d": 0.62, "Ge 4s": 0.049, "Ge 4p": 0.37}}, "ground_state": {"method": "r²SCAN", "program": "our DFT code", "energy_above_hull_meV_per_atom": 0, "magnetic_order": "none"}, "notes_on_the_results": {"notes": ["Within 1.5 eV of the Fermi level the density of states, per eV and atom and averaged over about 0.1 eV, is highest (3.46) at −1.05 eV. It stays above half of that from −1.38 to −0.73 eV. Within 1.5 eV of the Fermi level it is lowest (0.36) at the upper end of that range."]}, "run_times": {"this_property": ["Our DFT code, r²SCAN single point with density of states (6 atoms, 576 k-points, 3,825-point k-mesh for the density of states): 17 s on 16 vCPUs (AMD EPYC)."]}}